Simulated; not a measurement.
{"formula": "ScPSe2S2", "space_group": "P-1", "property": "spin–orbit splittings at the band edges", "method": {"name": "r²SCAN with spin–orbit coupling", "program": "dft", "known_error": "In our tests on 11 semiconductors with no atom heavier than tellurium, r²SCAN's split-off energies were typically 5% under the measured ones (in Carrier and Wei, arXiv:cond-mat/0403409), while its gaps are usually too narrow, and its spin splittings have had only one test against measurement (Sakano et al., arXiv:1205.3005)."}, "notes": ["The bands, and so the gap, were made self-consistent with spin–orbit coupling, with no atom moved.", "The crystal has an inversion, which with time reversal keeps every level twofold, so no band's spins are split.", "Coordinates of k are in the reciprocal axes of the conventional cell.", "The remaining notes are on the crystal's structure and ground state.", "The gap in r²SCAN+rVV10 is typically 20 to 30% too narrow, by our tests."], "caution": "The crystal's structure or ground state is in some doubt; see the notes after the results.", "values": {"r²SCAN_gap_without_the_coupling_eV": 1.57, "r²SCAN_gap_with_the_coupling_eV": 1.56, "valence_top_at": "near k = (−0.25, 0.04, 0.08)", "conduction_bottom_at": "near k = (0.04, 0.02, 0.23)", "valence_spin_splitting_meV": 0, "valence_spin_splitting_coefficient_α_eV_Å": 0, "conduction_spin_splitting_meV": 0, "conduction_spin_splitting_coefficient_α_eV_Å": 0}, "structure": {"cell": {"a": 6.383, "b": 6.67, "c": 6.83, "alpha": 82.58, "beta": 88.45, "gamma": 81.6}, "sites": [["Sc", "2i", 0.203, 0.198, 0.0677], ["P", "2i", 0.3126, 0.7703, 0.8135], ["Se", "2i", 0.0793, 0.0497, 0.7362], ["Se", "2i", 0.4077, 0.7773, 0.1217], ["S", "2i", 0.1184, 0.5535, 0.793], ["S", "2i", 0.4242, 0.255, 0.3565]], "relaxed_in": "r²SCAN+rVV10", "starting_structure": "a calculated one from the Open Quantum Materials Database"}, "ground_state": {"method": "r²SCAN+rVV10", "program": "dft", "energy_above_hull_meV_per_atom": 14, "magnetic_order": "none"}, "notes_on_the_results": {"notes": ["Without the coupling, neither edge is a threefold level that lies clear of the other bands, so no split-off energy is given.", "The remaining notes are on the crystal's structure and ground state.", "Another structure of this formula, one from OQMD in space group P-1 too but with its atoms arranged differently, lies 9 meV per atom below the crystal."]}, "run_times": {"this_property": ["r²SCAN single point (12 atoms, 36 k-points): 12 s on 4 vCPUs (AMD EPYC).", "r²SCAN single point (12 atoms, 150 k-points): 11 s on 16 vCPUs (AMD EPYC).", "r²SCAN single point with band energies, 2 runs (12 atoms, 36 k-points): 8 s (bands at 146 k-points) and 8 s (bands at 53 k-points) on 16 vCPUs (AMD EPYC).", "r²SCAN+SOC single point with band energies (12 atoms, 36 k-points, with a search for the band edges over many further k-points): 15 s on 16 vCPUs (AMD EPYC).", "Together these used 12 vCPU-minutes."]}}